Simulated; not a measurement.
{"series": "A free film of a compound in the phase antipolar orthorhombic (Pbca) with (010) faces, 6 layers of cations thick, at -1.5% biaxial strain, bare", "what_changes": "the compound", "about": "These values are gathered from the members' own records, and the series may have further members that aren't given here. A pair of members is compared in the methods that have both. The methods disagree on it if two put it in opposite orders, each by more than any stated margin, and it's otherwise too close to tell if one is within that margin. Signs are counted likewise. A percentage is null where the mean size is within the margin. Agreement between methods doesn't show that they're right.", "quantities": [{"quantity": "the mean surface energy of its two faces, in J/m²", "methods_and_checks": ["Single points, in VASP unless another code is named, on r²SCAN+rVV10 structures that the learned potential PET-MAD searched, at 0 K with static nuclei. One-shot HSE06 is HSE06's energy and levels on r²SCAN+rVV10's orbitals, without self-consistency. r²SCAN+rVV10's bare surface energies, as means over Wulff shapes, against 17 measured on oxides, nearly all by calorimetry on powders: 28% off on average (our mark is 25%), and 7 are too large in size; the changes between them are 79% off (mark 50%), and 37 of 49 go the right way. This missed our marks. The measurements disagree too: monoclinic ZrO2 has 3.45 J/m² by its heat of solution (Radha et al., 2009), and 1.93 by that of adsorbing water (Drazin and Castro, 2015). r²SCAN+rVV10's shifts of the outer atoms, against 18 from diffraction on TiO2, Al2O3, MgO and ZnO: 64% off on average (our mark is 40%), and 12 are too large in size; 16 of 18 have the right sign. This missed our marks. A search with twice the effort, from another seed, found a lower form, by over 0.02 J/m², in 0 of 40 bare films that keep their phase. The largest gain was 0.00 J/m², or 0% of their mean surface energy. The records give the forms so found, but a film with no such start may have missed as much."], "members": [{"member": "HfO2", "r²SCAN+rVV10": 2.305, "r²SCAN": 2.014, "PBEsol": 1.916, "LDA": 2.202, "one-shot HSE06": 1.847, "PBEsol in Quantum ESPRESSO": 1.888}, {"member": "ZrO2", "r²SCAN+rVV10": 2.058, "r²SCAN": 1.798, "PBEsol": 1.688, "LDA": 1.955, "one-shot HSE06": 1.669}, {"member": "Hf0.5Zr0.5O2", "r²SCAN+rVV10": 2.175, "r²SCAN": 1.904, "PBEsol": 1.788, "LDA": 2.052, "one-shot HSE06": 1.759}], "agreement": {"margin": 0.02, "all methods": {"on_each_member's_sign": {"agree": 3, "disagree": 0}, "on_each_pair's_order": {"agree": 3, "disagree": 0}}, "r²SCAN against r²SCAN+rVV10": {"on_each_member's_sign": {"agree": 3, "disagree": 0}, "on_each_pair's_order": {"agree": 3, "disagree": 0}, "mean_difference": -0.274, "mean_absolute_difference_as_percent_of_the_mean_size": 12.6, "mean_absolute_difference_in_changes_between_members_as_percent_of_their_mean_size": 12.6}, "PBEsol against r²SCAN+rVV10": {"on_each_member's_sign": {"agree": 3, "disagree": 0}, "on_each_pair's_order": {"agree": 3, "disagree": 0}, "mean_difference": -0.382, "mean_absolute_difference_as_percent_of_the_mean_size": 17.5, "mean_absolute_difference_in_changes_between_members_as_percent_of_their_mean_size": 7.7}, "LDA against r²SCAN+rVV10": {"on_each_member's_sign": {"agree": 3, "disagree": 0}, "on_each_pair's_order": {"agree": 3, "disagree": 0}, "mean_difference": -0.11, "mean_absolute_difference_as_percent_of_the_mean_size": 5.0, "mean_absolute_difference_in_changes_between_members_as_percent_of_their_mean_size": 8.1}, "one-shot HSE06 against r²SCAN+rVV10": {"on_each_member's_sign": {"agree": 3, "disagree": 0}, "on_each_pair's_order": {"agree": 3, "disagree": 0}, "mean_difference": -0.421, "mean_absolute_difference_as_percent_of_the_mean_size": 19.3, "mean_absolute_difference_in_changes_between_members_as_percent_of_their_mean_size": 27.9}}}, {"quantity": "the film's energy over the compound's usual crystal, in meV per cation", "methods_and_checks": ["Single points, in VASP unless another code is named, on r²SCAN+rVV10 structures that the learned potential PET-MAD searched, at 0 K with static nuclei. One-shot HSE06 is HSE06's energy and levels on r²SCAN+rVV10's orbitals, without self-consistency. r²SCAN+rVV10's bare surface energies, as means over Wulff shapes, against 17 measured on oxides, nearly all by calorimetry on powders: 28% off on average (our mark is 25%), and 7 are too large in size; the changes between them are 79% off (mark 50%), and 37 of 49 go the right way. This missed our marks. The measurements disagree too: monoclinic ZrO2 has 3.45 J/m² by its heat of solution (Radha et al., 2009), and 1.93 by that of adsorbing water (Drazin and Castro, 2015). r²SCAN+rVV10's shifts of the outer atoms, against 18 from diffraction on TiO2, Al2O3, MgO and ZnO: 64% off on average (our mark is 40%), and 12 are too large in size; 16 of 18 have the right sign. This missed our marks. A search with twice the effort, from another seed, found a lower form, by over 0.02 J/m², in 0 of 40 bare films that keep their phase. The largest gain was 0.00 J/m², or 0% of their mean surface energy. The records give the forms so found, but a film with no such start may have missed as much."], "members": [{"member": "HfO2", "r²SCAN+rVV10": 628.9, "r²SCAN": 582.7, "PBEsol": 548.3, "LDA": 588.2, "one-shot HSE06": 550.8}, {"member": "ZrO2", "r²SCAN+rVV10": 571.0, "r²SCAN": 529.0, "PBEsol": 489.2, "LDA": 526.7, "one-shot HSE06": 504.6}, {"member": "Hf0.5Zr0.5O2", "r²SCAN+rVV10": 597.9, "r²SCAN": 554.7, "PBEsol": 514.3, "LDA": 549.9, "one-shot HSE06": 527.1}], "agreement": {"margin": 3.0, "all methods": {"on_each_member's_sign": {"agree": 3, "disagree": 0}, "on_each_pair's_order": {"agree": 3, "disagree": 0}}, "r²SCAN against r²SCAN+rVV10": {"on_each_member's_sign": {"agree": 3, "disagree": 0}, "on_each_pair's_order": {"agree": 3, "disagree": 0}, "mean_difference": -43.8, "mean_absolute_difference_as_percent_of_the_mean_size": 7.3, "mean_absolute_difference_in_changes_between_members_as_percent_of_their_mean_size": 7.3}, "PBEsol against r²SCAN+rVV10": {"on_each_member's_sign": {"agree": 3, "disagree": 0}, "on_each_pair's_order": {"agree": 3, "disagree": 0}, "mean_difference": -82.0, "mean_absolute_difference_as_percent_of_the_mean_size": 13.7, "mean_absolute_difference_in_changes_between_members_as_percent_of_their_mean_size": 5.2}, "LDA against r²SCAN+rVV10": {"on_each_member's_sign": {"agree": 3, "disagree": 0}, "on_each_pair's_order": {"agree": 3, "disagree": 0}, "mean_difference": -44.3, "mean_absolute_difference_as_percent_of_the_mean_size": 7.4, "mean_absolute_difference_in_changes_between_members_as_percent_of_their_mean_size": 12.6}, "one-shot HSE06 against r²SCAN+rVV10": {"on_each_member's_sign": {"agree": 3, "disagree": 0}, "on_each_pair's_order": {"agree": 3, "disagree": 0}, "mean_difference": -71.8, "mean_absolute_difference_as_percent_of_the_mean_size": 12.0, "mean_absolute_difference_in_changes_between_members_as_percent_of_their_mean_size": 20.2}}}, {"quantity": "the film's gap, in eV", "methods_and_checks": ["Single points, in VASP unless another code is named, on r²SCAN+rVV10 structures that the learned potential PET-MAD searched, at 0 K with static nuclei. One-shot HSE06 is HSE06's energy and levels on r²SCAN+rVV10's orbitals, without self-consistency. The crystals' ionisation energies in HSE06, one-shot or self-consistent, against 9 from photoemission on oxides and GaN: 7% off on average (our mark is 10%), and 3 are too large in size; the changes between them are 71% off (mark 50%), and 24 of 27 go the right way. This missed our marks. A search with twice the effort, from another seed, found a lower form, by over 0.02 J/m², in 0 of 40 bare films that keep their phase. The largest gain was 0.00 J/m², or 0% of their mean surface energy. The records give the forms so found, but a film with no such start may have missed as much. One-shot gaps are wider than self-consistent ones by 10% in TiO2, 32% in CeO2, and within 5% of them in our other compounds that had both."], "members": [{"member": "HfO2", "r²SCAN+rVV10": 4.37, "one-shot HSE06": 5.59}, {"member": "ZrO2", "r²SCAN+rVV10": 3.82, "one-shot HSE06": 5.01}, {"member": "Hf0.5Zr0.5O2", "r²SCAN+rVV10": 3.57, "one-shot HSE06": 4.76}], "agreement": {"margin": 0.05, "one-shot HSE06 against r²SCAN+rVV10": {"on_each_member's_sign": {"agree": 3, "disagree": 0}, "on_each_pair's_order": {"agree": 3, "disagree": 0}, "mean_difference": 1.2, "mean_absolute_difference_as_percent_of_the_mean_size": 30.6, "mean_absolute_difference_in_changes_between_members_as_percent_of_their_mean_size": 3.7}}}, {"quantity": "the crystal's ionisation energy through the film's faces, as their mean, in eV", "methods_and_checks": ["Single points, in VASP unless another code is named, on r²SCAN+rVV10 structures that the learned potential PET-MAD searched, at 0 K with static nuclei. One-shot HSE06 is HSE06's energy and levels on r²SCAN+rVV10's orbitals, without self-consistency. The crystals' ionisation energies in HSE06, one-shot or self-consistent, against 9 from photoemission on oxides and GaN: 7% off on average (our mark is 10%), and 3 are too large in size; the changes between them are 71% off (mark 50%), and 24 of 27 go the right way. This missed our marks. A search with twice the effort, from another seed, found a lower form, by over 0.02 J/m², in 0 of 40 bare films that keep their phase. The largest gain was 0.00 J/m², or 0% of their mean surface energy. The records give the forms so found, but a film with no such start may have missed as much. One-shot gaps are wider than self-consistent ones by 10% in TiO2, 32% in CeO2, and within 5% of them in our other compounds that had both."], "members": [{"member": "HfO2", "r²SCAN+rVV10": 8.29, "one-shot HSE06": 9.05}, {"member": "ZrO2", "r²SCAN+rVV10": 8.23, "one-shot HSE06": 8.99}, {"member": "Hf0.5Zr0.5O2", "r²SCAN+rVV10": 8.36, "one-shot HSE06": 9.12}], "agreement": {"margin": 0.05, "one-shot HSE06 against r²SCAN+rVV10": {"on_each_member's_sign": {"agree": 3, "disagree": 0}, "on_each_pair's_order": {"agree": 3, "disagree": 0}, "mean_difference": 0.76, "mean_absolute_difference_as_percent_of_the_mean_size": 9.2, "mean_absolute_difference_in_changes_between_members_as_percent_of_their_mean_size": 0.0}}}, {"quantity": "the mean surface stress, in N/m", "methods_and_checks": ["Single points, in VASP unless another code is named, on r²SCAN+rVV10 structures that the learned potential PET-MAD searched, at 0 K with static nuclei. One-shot HSE06 is HSE06's energy and levels on r²SCAN+rVV10's orbitals, without self-consistency. It hasn't been checked against measurements. A search with twice the effort, from another seed, found a lower form, by over 0.02 J/m², in 0 of 40 bare films that keep their phase. The largest gain was 0.00 J/m², or 0% of their mean surface energy. The records give the forms so found, but a film with no such start may have missed as much."], "members": [{"member": "HfO2", "r²SCAN+rVV10": 1.47}, {"member": "ZrO2", "r²SCAN+rVV10": 0.4}, {"member": "Hf0.5Zr0.5O2", "r²SCAN+rVV10": 0.44}]}]}